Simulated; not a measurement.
{"formula": "KCu2NbSe4", "space_group": "Ama2", "property": "point defect", "of": {"defect": "Ba on K's site"}, "method": {"name": "HSE06 supercell at one k-point, with the atoms held where r²SCAN+rVV10 left them after a search in PBEsol, and corrected for its size", "program": "VASP 6.6.1, with our DFT code for the band gap and the permittivities, and pydefect 0.10.1 for the correction"}, "notes": ["Charges from +1 to −1 were calculated, in a supercell of 48 atoms whose images lie 9.5 Å apart. There, at one mean-value k-point, away from Γ, VASP relaxed eleven defect structures with PBEsol, and then, with r²SCAN+rVV10, the best at each charge that the defect held. A relaxation stops, often at its first step in the second functional, once it is predicted to gain under 4 meV more in the first or 8 meV in the second, and that gain is counted. One that runs out of steps may have up to 50 meV left. The size correction (after Kumagai and Oba) uses a static permittivity of 8.4 to 14.1 by axis.", "Only the nearest neighbours are listed, so longer bonds may be left out.", "The remaining notes are on the crystal's structure and ground state.", "r²SCAN+rVV10 puts Cu's and Ag's filled d levels too high, so such a compound's gap is typically 0.6 to 1.1 eV too narrow, and can close."], "caution": "Some of these results are doubtful; see the notes after them.", "values": {"host_band_gap_eV": 2.21, "stable_charges": [1, 0], "further_charges_may_be_stable": true, "transition_levels": [{"charges": "+1/0", "above_valence_band_eV": 2.06, "below_conduction_band_eV": 0.16}]}, "structure": {"cell": {"a": 7.62, "b": 18.814, "c": 5.639}, "sites": [["K", "4b", 0.25, 0.1822, 0], ["Cu", "4a", 0, 0, 0.2634], ["Cu", "4b", 0.25, 0.3929, 0.2453], ["Nb", "4b", 0.25, 0.3895, 0.7454], ["Se", "4b", 0.25, 0.2868, 0.4904], ["Se", "4b", 0.25, 0.4972, 0.4972], ["Se", "8c", 0.0089, 0.1076, 0.4964]], "relaxed_in": "r²SCAN+rVV10", "starting_structure": "a measured one from the Crystallography Open Database"}, "ground_state": {"method": "r²SCAN+rVV10", "program": "our DFT code", "energy_above_hull_meV_per_atom": 0, "magnetic_order": "none"}, "notes_on_the_results": {"notes": ["VASP then ran HSE06 on two of the defect's structures and on the perfect cell, with the atoms held. Those are the states that were stable in r²SCAN or might become so, and the hybrid hasn't tested any other charge. The valence-band top is the perfect cell's highest level, moved by r²SCAN's step from its k-point to the true top, and the gap of 2.2 eV is HSE06's by our DFT code.", "As the Fermi level rises through the gap, the defect's charge goes from +1 to 0. (+1/0) lies 2.06 eV above the valence-band top and 0.16 eV below the conduction-band bottom. No negative state was found to be stable in the gap (but no starting structure put a second electron into the first one's distortion).", "Counting from the valence-band top, the study from r²SCAN+rVV10's energies, in the same gap, has (+1/0) at 1.92 eV. That study's energy at a charge of 0 isn't plain r²SCAN's, whose self-interaction tends to spread a carrier. The trapped electron's energy is taken from its orbital, as calculated in the same structure without that carrier. Not all of that study's levels are settled.", "At a charge of +1, it has 9 Se at 3.36 to 3.73 Å, where K had 9 Se at 3.39 to 3.85 Å. At a charge of 0, with one unpaired electron and 81% of the atoms' spin on one Nb, it has 9 Se at 3.35 to 3.73 Å, where K had 9 Se at 3.39 to 3.85 Å.", "At a charge of −1 the extra electrons spread widely from each of the search's usual starting structures that settled in PBEsol, whose conduction band lies too low. So four distorted starting structures were relaxed again at a k-point where that band lies 0.13 eV higher. None gave a settled structure with those electrons localised in the gap. A DX centre isn't ruled out."], "on_the_method": {"known_error": "Twenty donors' levels were 0.13 eV from measured ones on average, but the eight deeper than 0.1 eV were 0.3 off and the worst 1.2."}}, "run_times": {"this_property": ["Our DFT code, r²SCAN single point, 2 runs (16 atoms): 21 s (24 k-points) and 43 s (120 k-points) on 4 vCPUs (AMD EPYC).", "Our DFT code, r²SCAN single point with band energies (16 atoms, 24 k-points, bands at 50 k-points): 20 s on 16 vCPUs (AMD EPYC).", "Our DFT code, r²SCAN single point with band energies (16 atoms, 24 k-points, bands at 18 k-points): 38 s on 4 vCPUs (AMD EPYC).", "Our DFT code, HSE06 single point with band energies (16 atoms, 36 k-points, bands at 3 k-points): 4.2 min on 16 vCPUs (AMD EPYC).", "Our DFT code, r²SCAN single point with band energies (16 atoms, 48 k-points, bands at 4 k-points): 33 s on 4 vCPUs (Intel Xeon).", "Our DFT code, r²SCAN DFPT Γ-point phonons, permittivity and Born charges with their ground state (16 atoms, 48 k-points, further k-points of its own for the field's response): 1.9 min on 16 vCPUs (AMD EPYC).", "Our DFT code, r²SCAN DFPT Γ-point phonons with their ground state (16 atoms, 162 k-points): 2.4 min on 16 vCPUs (AMD EPYC).", "pydefect, finite-size charge corrections, 17 runs: 2 to 4 s each on 4 vCPUs (AMD EPYC), summing to 51 s.", "Its runs, timed or not, include those on the perfect crystal, and the semilocal search for the defect's structures."]}}